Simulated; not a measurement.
{"fragment": "CH2C", "formula": "C2H2", "face": "HfN(100)", "about": "Part of a network of reactions for the thermal atomic layer deposition of HfN on itself. The slab was cut from the crystal at rev-vdW-DF2's lattice (a = 4.529 Å), and is 6.9 Å thick, with its lowest 50% of atoms held and Hf and N outermost. In rev-vdW-DF2 it had the lowest surface energy of 6 endings with the film's own formula, of 6 low-index faces that aren't polar, each in its smallest cell. In rev-vdW-DF2's tests of this slab with Cl, CO and an adatom, a finer k-mesh than the energies' moved an energy of adsorption by up to 0.02 eV (1.1%), a wider cell (where the site was the same) by 0.01 eV (0.6%), and more held layers by 0.07 eV (3.0%), where the percentages are of those energies' mean size. Its low work function can bring the program's warning of density in the vacuum, but 7.5 Å more vacuum moved the energies of NH₃, NH₂ and Br by at most 0.001 eV (0.1% of their binding). Vibrations are taken on a rigid slab, so by the reduced mass the stretch of a bond to one of its N, other than H's, can be a quarter or more too low.", "method": "Plane-wave PAW DFT. rev-vdW-DF2 made the structures and vibrations, from starts that learned potentials proposed, and r²SCAN+rVV10, optB88-vdW and RPBE are single points on those structures. optB88-vdW is close kin to rev-vdW-DF2, so their agreement shows little, and RPBE has no dispersion, so it binds large fragments too weakly. A star marks what is adsorbed. Each fragment is alone in its cell on a clean face, where a film that grows is crowded and rough. Energies are electronic, with no zero-point energy unless they say so. The slab is Hf40N40, with its lowest 40 atoms held, in a cell of 1.03 nm² by 25 Å, with a dipole correction. Its k-mesh is 2×2 shifted for structures and 3×3 for energies, which are extrapolated from a Gaussian smearing of 0.2 eV. Each energy had a search for lower electronic states. rev-vdW-DF2's also tested for a magnet, and the other methods have spin only where it found one. Free molecules and solids were relaxed in rev-vdW-DF2 too, in cells and meshes of their own, and each method has one cutoff for them and the slab. Atoms count as bonded within 1.22 times the sum of their covalent radii plus 0.1 Å, and hollows of different stacking aren't told apart. Wavenumbers are with the slab held still, so by the reduced mass the stretch of a bond to one of its atoms is too low, by up to about half where that atom is much the lighter.", "search": "The learned potential PET-MAD relaxed 40 starts, which were made by docking it at random sites. It then tried 16 changes to the lowest. Another learned potential relaxed 96 more starts. DFT relaxed 5 of the proposed structures.", "known_errors": ["Against 9 binding energies of H, O and small molecules on Ru, Rh and Ir, derived from measurements, the mean absolute error was 0.33 eV (29% of the mean size) in rev-vdW-DF2, 0.49 (43%) in r²SCAN+rVV10, 0.33 (29%) in optB88-vdW and 0.29 (25%) in RPBE. In rev-vdW-DF2, all of them were too strong. RPBE's error is mostly that of NH₃ and two alkanes, which it binds too weakly or not at all. In rev-vdW-DF2, 7 differences between them of over 0.2 eV (0.61 on average) were 25% off, and 100% had the right sign. So rev-vdW-DF2 missed our pass mark (0.2 eV and 25%, with differences under 50% off and 85% right in sign). Trends between faces are barely tested. No measured case had a halogen, a precursor or a large ligand, or was on Mo or a compound.", "A random 75 early fragments were searched again, about three times as hard and from another seed. In rev-vdW-DF2 that found a state over 0.1 eV lower (3% of a mean formation energy) in 6 of them, by at most 0.8 eV. The larger ones among them had had about 50 to 65 starts on PET-MAD, where later ones have 112."], "formation_energy_eV": {"reaction": "2 CH4(g) → CH2C* + 3 H2(g)", "rev-vdW-DF2": 3.04, "r²SCAN+rVV10": 3.01, "optB88-vdW": 2.88, "RPBE": 3.6, "range": "0.72 eV, 23% of their mean size (0.16 eV without RPBE)", "signs": "agree"}, "in_rev-vdW-DF2": {"bonded": "C to 2 Hf; C to 1 Hf; H to 1 Hf", "bonds_to_the_slab_Å": {"C1–Hf(s)": [2.19, 2.34], "C2–Hf(s)": [2.49], "H4–Hf(s)": [2.1]}, "own_bonds_Å": {"C1–C2": 1.33, "C2–H3": 1.1, "C2–H4": 1.17}, "bader_charge_e": -1.03, "bader_charges_e": {"C1": -0.68, "C2": -0.26, "H3": 0.04, "H4": -0.12}, "work_function_eV": {"clean": 2.87, "with_it": 3.12}, "d_band_centre_of_the_bonded_atoms_when_clean_eV": 1.44, "largest_move_of_a_slab_atom_Å": 0.27, "wavenumbers_cm-1": "126 229 290 399 433 437 755 986 1468 1622 2234 2979", "poses_and_their_eV_above_it_on_the_structures_mesh": [["C to 2 Hf; C to 1 Hf; H to 1 Hf", 0.0], ["C to 2 Hf and 1 N; C to 1 Hf", 0.06], ["C to 4 Hf and 1 N; C to 1 Hf", 0.16], ["C to 1 Hf", 0.49]], "structure_Å": "C1 0.00 0.00 1.77; C2 1.03 0.34 2.54; H3 1.11 0.37 3.63; H4 2.08 0.68 2.14; Hf(s) -1.31 -0.44 0.08; Hf(s) 1.57 0.52 0.11"}, "run_times": ["a search for a fragment's poses with the learned potential PET-MAD (84 atoms): 127 s on 16 vCPUs (AMD EPYC).", "relaxations with a learned potential, and not DFT (84 atoms): 14 s on one shared H100.", "rev-vdW-DF2 relaxation of a slab, 6 runs (80 to 84 atoms): 41 to 217 s each on 16 vCPUs (AMD EPYC, Intel Xeon).", "rev-vdW-DF2 single point on a slab, with a search for lower electronic states, 4 runs (80 to 84 atoms): 50 to 767 s each on 16 vCPUs (AMD EPYC, Intel Xeon).", "r²SCAN+rVV10 single point on a slab, with a search for lower electronic states, 2 runs (80 to 84 atoms): 185 to 223 s each on 16 vCPUs (AMD EPYC, Intel Xeon).", "optB88-vdW single point on a slab, with a search for lower electronic states, 2 runs (80 to 84 atoms): 68 to 123 s each on 16 vCPUs (AMD EPYC, Intel Xeon).", "RPBE single point on a slab, with a search for lower electronic states, 2 runs (80 to 84 atoms): 60 to 181 s each on 16 vCPUs (AMD EPYC).", "rev-vdW-DF2 force constants of an adsorbate by finite differences in the DFT code (84 atoms): 401 s on 16 vCPUs (AMD EPYC)."]}